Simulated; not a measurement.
{"formula": "Sr2BiIrO6", "space_group": "R-3", "property": "dielectric response", "method": {"name": "PBEsol+U (U = 2.5 eV on Ir) perturbation theory, at 0 K, in its magnetic order", "program": "dft", "known_error": "In our tests of PBEsol on magnetic insulators, nearly all with a U, the electronic permittivity was typically 17% above the measured one (17 crystals, whose mean errors ran from 5 to 40%), and the static one typically 15% off, mostly too high, and at worst by about 43% (19, many measured at room temperature), but no tested crystal had a moment on a 4d or 5d metal."}, "notes": ["The indices and the reflectance, at normal incidence, hold well below the gap and above the vibrations, and the polarisability is by Clausius and Mossotti's relation. A single permittivity is a mean over directions, and the single index and the reflectance follow from the mean electronic permittivity. The principal indices are listed lowest first, and the birefringence is their spread.", "Tensors have x along a and y in the plane of a and b, and a Born tensor is that of the atom at its site's listed position, with a row for each direction of the field.", "The listed frequencies are harmonic, at Γ and transverse, with each degenerate set given once. Stability away from Γ wasn't calculated.", "The remaining notes are on the crystal's structure and ground state.", "With spin–orbit coupling a gap in r²SCAN is usually too narrow, so it needn't be nearer the real one than the gap without.", "The magnetic orders were compared without spin–orbit coupling, which is strong on Ir, and can change which is lowest.", "r²SCAN can choose the wrong magnetic order, or give one to a crystal that really has none."], "caution": "Some of these results are doubtful; see the notes after them.", "structure": {"cell": {"a": 5.995, "c": 13.779}, "sites": [["Sr", "6c", 0, 0, 0.2599], ["Bi", "3a", 0, 0, 0], ["Ir", "3b", 0, 0, 0.5], ["O", "18f", 0.0343, 0.432, 0.2475]], "relaxed_in": "r²SCAN", "starting_structure": "a calculated one, made by putting other elements into a structure from the Materials Project or the Crystallography Open Database and relaxing it with the learned potential PET-OMat"}, "values": {"static_permittivity": 52.5, "electronic_permittivity": 19.5, "ionic_permittivity": 33.0, "refractive_index": 4.42, "principal_refractive_indices": [4.111, 4.566, 4.566], "birefringence": 0.455, "reflectance_below_the_gap": 0.398, "electronic_polarisability_Å3_per_formula_unit": 29.0, "static_permittivity_tensor": [[52.9, 0, 0], [0, 52.9, 0], [0, 0, 51.8]], "electronic_permittivity_tensor": [[20.8, 0, 0], [0, 20.8, 0], [0, 0, 16.9]], "born_charges_e": [{"site": "Sr", "mean": 2.61, "tensor": [[2.59, 0.12, 0], [-0.12, 2.59, 0], [0, 0, 2.66]]}, {"site": "Bi", "mean": 6.46, "tensor": [[7.07, -1.49, 0], [1.49, 7.07, 0], [0, 0, 5.25]]}, {"site": "Ir", "mean": 8.0, "tensor": [[8.39, 0.5, 0], [-0.5, 8.39, 0], [0, 0, 7.22]]}, {"site": "O", "mean": -3.28, "tensor": [[-4.1, -1.26, 1.86], [-1.51, -2.78, 1.2], [2.04, 1.45, -2.97]]}], "infrared_active_frequencies_cm-1": [106, 122, 127, 144, 240, 266, 324, 338, 446, 462], "permittivity_that_each_adds": [4.94, 2.33, 2.67, 10.3, 0.4, 0.03, 1.82, 4.19, 2.17, 4.14], "other_optical_frequencies_cm-1": [96, 109, 174, 278, 295, 370, 479, 642], "highest_polar_longitudinal_frequency_cm-1": 547}, "ground_state": {"method": "r²SCAN", "program": "dft", "energy_above_hull_meV_per_atom": 52, "magnetic_order": "antiferromagnetic"}, "notes_on_the_results": {"notes": ["In r²SCAN the gap is under 0.3 eV, so the crystal was relaxed again in PBEsol+U, with a U of 2.5 eV on Ir. These results are for that crystal, and the structure that is given is the one from which it began. The new cell is 1.3% smaller, and its gap on the k-mesh is 0.28 eV.", "The k-mesh may be coarse for the vibrations. It wasn't refined further, since a small error in their forces would change the static permittivity by under 4%.", "The least direct gap is only 0.44 eV in PBEsol+U, whose gaps are usually too narrow, and spin–orbit coupling is left out, so the electronic permittivity and the figures that follow from it may be far off.", "Of the 33.0 that the ions add to the mean permittivity, 10.3 comes from the vibration at 144 cm⁻¹ (kinetic energy 29% Bi, 28% Sr, 22% O and 21% Ir), 4.94 from that at 106 cm⁻¹ (69% Sr, 15% O and 14% Ir) and 4.19 from that at 338 cm⁻¹ (80% O and 17% Ir). The polar vibrations' mean frequency, weighted by what each adds and taken over inverse squares, is 156 cm⁻¹.", "The lowest optical vibration's kinetic energy is 58% O and 42% Sr, and the highest one's 100% O.", "Spin–orbit coupling closes the gap in r²SCAN, so these values, which leave it out, may be far off.", "The structure's symmetry forbids piezoelectricity.", "A separate calculation in HSE06, on the structure that is given, gave a mean electronic permittivity of 7.92. HSE06 was usually the nearer to measurement in our tests on magnets, so this record's electronic permittivity and indices may be too high by more than its known error says. But with so narrow a gap HSE06's can be far off too.", "The remaining notes are on the crystal's structure and ground state.", "Without a U, the gap in r²SCAN of a compound with moments on an open d shell can be several times too narrow."]}, "run_times": {"this_property": ["PBEsol+U single point, 12 runs (20 atoms, spin-polarised): from 6 s (25 k-points, light settings) to 23 s (32 k-points) on 4 vCPUs, summing to 2.9 min.", "PBEsol+U single point, 2 runs (20 atoms, spin-polarised): 11 s (196 k-points) and 12 s (200 k-points) on 16 vCPUs (AMD EPYC).", "PBEsol+U search for the lowest filling of the orbitals, 2 runs (20 atoms, 16 k-points, spin-polarised, light settings): 5 to 58 s each on 4 vCPUs (AMD EPYC).", "PBEsol+U relaxation (20 atoms, 81 k-points, spin-polarised, 6 steps): 17 s on 16 vCPUs (AMD EPYC).", "PBEsol+U single point with band energies, 3 runs (20 atoms, 196 k-points, spin-polarised): from 12 s (bands at 30 k-points) to 24 s (bands at 99 k-points) on 16 vCPUs (AMD EPYC), summing to 51 s.", "PBEsol+U DFPT Γ-point phonons, permittivity and Born charges with their ground state (20 atoms, 196 k-points, further k-points of its own for the field's response, spin-polarised): 4.7 min on 16 vCPUs (AMD EPYC).", "Together these used 1.9 vCPU-hours."]}}